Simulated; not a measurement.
{"step": "Mo(N(CH3)2)2(NH2)* + H* → Mo(N(CH3)2)(NH2)* + HN(CH3)2*", "face": "β-Mo₂N(001)", "about": "Part of a network of reactions for the thermal atomic layer deposition of Mo2N on itself. The slab was cut from the crystal at rev-vdW-DF2's lattice (a = 4.244, c = 7.987 Å), and is 10.3 Å thick, with its lowest 67% of atoms held and Mo and N outermost. In rev-vdW-DF2 it had the lowest surface energy of 12 endings with the film's own formula, of 8 low-index faces that aren't polar, each in its smallest cell. In rev-vdW-DF2's tests of this slab with Cl, CO and an adatom, a finer k-mesh than the energies' moved an energy of adsorption by up to 0.03 eV (1.3%), a wider cell (where the site was the same) by 0.01 eV (0.4%), and more held layers by 0.01 eV (0.6%), where the percentages are of those energies' mean size. In rev-vdW-DF2 3.5% of the bulk crystal's phonon modes are imaginary, down to 125i cm⁻¹, so it may distort, though this slab didn't. By that functional's static energies this ending would take up more N wherever the film is stable, so a lone fragment here binds to a face that would probably be partly covered. Vibrations are taken on a rigid slab, so by the reduced mass the stretch of a bond to one of its N, other than H's, can be a quarter or more too low. The film is taken to be this form of the crystal, though it may grow in another, or be amorphous.", "method": "Plane-wave PAW DFT in our DFT code. rev-vdW-DF2 made the structures and vibrations, from starts that learned potentials proposed, and r²SCAN+rVV10, optB88-vdW and RPBE are single points on those structures. optB88-vdW is close kin to rev-vdW-DF2, so their agreement shows little, and RPBE has no dispersion, so it binds large fragments too weakly. A star marks what is adsorbed. Each fragment is alone in its cell on a clean face, where a film that grows is crowded and rough. Energies are electronic, with no zero-point energy unless they say so. The slab is Mo72N36, with its lowest 72 atoms held, in a cell of 1.08 nm² by 30 Å, with a dipole correction. Its k-mesh is 2×2 shifted for structures and 3×3 shifted for energies, which are extrapolated from a Gaussian smearing of 0.2 eV. Each energy had a search for lower electronic states. rev-vdW-DF2's also tested for a magnet, and the other methods have spin only where it found one. Wavenumbers are with the slab held still, so by the reduced mass the stretch of a bond to one of its atoms is too low, by up to about half where that atom is much the lighter. Reactants and products are each at their lowest found, and apart, from runs that aren't among those timed here. Atoms count as bonded within 1.22 times the sum of their covalent radii plus 0.1 Å, and hollows of different stacking aren't told apart.", "search": "The learned potential PET-MAD began 18 scans and 40 guesses with the bonds half made, and refined the lowest. Another learned potential climbed from 32 copies of the lowest tops. DFT tried 3 of the lowest paths, and a lower one may exist. Moves between sites and conformers are taken to be faster than the step. One calculator jumped between all these structures, which is the likely cause of any warning on its trajectory's energy.", "known_errors": ["Against 15 barriers of small molecules on Ru, Rh, Ir and NiAl, derived from measurements (three are those of functionals that match molecular beams, one of them RPBE), the mean absolute error was 0.41 eV (46% of the mean size) in rev-vdW-DF2, 0.50 (55%) in r²SCAN+rVV10, 0.35 (39%) in optB88-vdW and 0.16 (18%) in RPBE. On average rev-vdW-DF2 put the 7 from the gas 0.56 eV (77%) too low, the 5 splittings on the surface 0.29 eV (31%) too low and the 3 recombinations 0.28 eV (22%) too high. In rev-vdW-DF2, 29 differences between them of over 0.2 eV (0.87 on average) were 58% off, and 86% had the right sign. So rev-vdW-DF2 missed our pass mark (0.2 eV and 25%, with differences under 50% off and 85% right in sign). RPBE met it. Trends between faces are barely tested. No measured case had a halogen, a precursor or a large ligand, or was on Mo or a silicide.", "In all 26 whole reactions that were checked against tabulated enthalpies (of metal halides, carbonyls and RuO₄), all four methods put the way from the gaseous precursor to the film too far uphill, by a mean 1.6 to 1.9 eV a molecule (47% to 57% of the mean size). Their spread doesn't show this error, and how it's shared among the steps is unknown.", "A random 162 steps were searched again on PET-MAD alone, about three times as hard and from another seed. In rev-vdW-DF2 its top was over 0.1 eV lower (about 14% of a typical barrier) in 24, and that much higher in 11. Only 10 of the lower ones were converged saddles that lead to the products, and those were at most 0.5 eV lower.", "As a test of the program alone, VASP made r²SCAN+rVV10 single points on the same structures for 1099 steps of smaller fragments without spin. Its barriers differed from our DFT code's by a mean 0.004 eV (0.6% of their mean size), and by at most 0.03."], "outcome": "The top is a saddle that was converged on DFT's forces, with a negative curvature along its mode. DFT relaxations from its two sides gave the structures before and after it. Those could stop at 0.05 eV/Å, so either may be a shelf and no true minimum. It's the highest point of a path of several stages, not all of which DFT followed.", "top_above_the_reactants_eV": {"rev-vdW-DF2": 1.58, "r²SCAN+rVV10": 1.66, "optB88-vdW": 1.57, "RPBE": 1.54, "range": "0.12 eV, 8% of their mean size (0.09 eV without RPBE)"}, "reaction_energy_eV": {"rev-vdW-DF2": -0.05, "r²SCAN+rVV10": -0.09, "optB88-vdW": -0.1, "RPBE": 0.06, "range": "0.16 eV, of values near zero (0.05 eV without RPBE)", "signs": "differ, but only by RPBE's"}, "rates": {"about": "By transition-state theory, at kT/h over the highest in free energy of the top and the two sides, with no tunnelling, diffusion or count of equivalent paths. Where two fragments meet, a constant is per site, and is to be multiplied by both coverages. The adsorbate's atoms vibrate harmonically on a rigid slab, with imaginary modes and those under 50 cm⁻¹ raised to that, which understates the entropy of what is loosely bound.", "°C": [200, 300, 400], "forward": {"rev-vdW-DF2_zero_point_change_to_the_top_eV": 0.03, "rev-vdW-DF2_prefactor_over_the_top_at_300_°C_per_s": "1.1e+13", "log10_rate_constant_per_s": {"rev-vdW-DF2": [-4.2, -1.1, 1.0], "r²SCAN+rVV10": [-5.0, -1.8, 0.4], "optB88-vdW": [-4.0, -1.0, 1.1], "RPBE": [-3.7, -0.7, 1.3], "range": [1.3, 1.1, 0.9], "range_without_RPBE": [1.0, 0.8, 0.7]}}, "backward": {"rev-vdW-DF2_zero_point_change_to_the_top_eV": -0.21, "rev-vdW-DF2_prefactor_over_the_top_at_300_°C_per_s": "2.9e+13", "log10_rate_constant_per_s": {"rev-vdW-DF2": [-1.8, 0.9, 2.9], "r²SCAN+rVV10": [-3.0, -0.1, 2.0], "optB88-vdW": [-2.2, 0.6, 2.6], "RPBE": [-0.1, 2.3, 4.1], "range": [2.9, 2.4, 2.1], "range_without_RPBE": [1.2, 1.0, 0.9]}}}, "in_rev-vdW-DF2": {"apart": {"Mo(N(CH3)2)2(NH2)*": "Mo to 4 Mo; N to 1 Mo (×2)", "H*": "H to 4 Mo", "Mo(N(CH3)2)(NH2)*": "Mo to 4 Mo; N to 1 Mo (×2)", "HN(CH3)2*": "N to 1 Mo"}, "along_the_path": {"before": {"eV_against_the_top_on_the_structures_mesh": -1.54, "parting_Mo1–N15_Å": 2.13, "forming_N15–H23_Å": 3.0, "bonded": "Mo to 4 Mo; N to 1 Mo (×2); H to 4 Mo"}, "top": {"eV_against_the_top_on_the_structures_mesh": 0.0, "parting_Mo1–N15_Å": 2.27, "forming_N15–H23_Å": 1.33, "bonded": "Mo to 4 Mo; N to 1 Mo (×2); H to 1 Mo"}, "after": {"eV_against_the_top_on_the_structures_mesh": -0.2, "parting_Mo1–N15_Å": 2.4, "forming_N15–H23_Å": 1.06, "bonded": "Mo to 4 Mo; N to 1 Mo (×2); H to 1 Mo"}}, "at_the_top": {"bonds_to_the_slab_Å": {"Mo1–Mo(s)": [2.31, 2.9, 2.93, 3.22], "N15–Mo(s)": [2.35], "N20–Mo(s)": [2.14], "H23–Mo(s)": [1.85]}, "own_bonds_Å": {"Mo1–N6": 2.0, "C2–N6": 1.45, "N6–C7": 1.45, "Mo1–N15": 2.27, "C11–N15": 1.48, "N15–C16": 1.48, "Mo1–N20": 2.12, "N15–H23": 1.33}, "bader_charge_e": -0.25, "bader_charges_e": {"Mo1": 0.98, "C2": 0.34, "N6": -1.04, "C7": 0.34, "C11": 0.28, "N15": -1.02, "C16": 0.29, "N20": -1.18}, "work_function_eV": {"clean": 4.15, "with_it": 3.19}, "d_band_centre_of_the_bonded_atoms_when_clean_eV": -0.3, "largest_move_of_a_slab_atom_Å": 0.32, "wavenumbers_cm-1": "1074i 59 62 69 91 102 115 143 155 172 182 188 211 221 231 237 270 279 305 335 428 444 479 498 512 590 697 742 876 898 933 1004 1029 1047 1076 1092 1113 1126 1148 1189 1213 1370 1378 1397 1399 1408 1410 1420 1422 1427 1431 1442 1446 1475 1630 2824 2833 2858 2867 2876 2882 2968 2971 2974 2974 3014 3018 3326 3412", "structure_Å": "Mo1 0.00 0.00 1.71; C2 0.60 -0.04 4.64; H3 -0.17 -0.82 4.52; H4 1.53 -0.55 4.97; H5 0.29 0.62 5.47; N6 0.80 0.69 3.41; C7 1.81 1.71 3.55; H8 2.81 1.27 3.79; H9 1.92 2.29 2.62; H10 1.57 2.41 4.38; C11 -2.76 0.39 2.96; H12 -2.86 -0.62 2.52; H13 -3.77 0.84 3.01; H14 -2.35 0.32 3.98; N15 -1.87 1.22 2.12; C16 -1.61 2.51 2.80; H17 -2.56 3.07 2.94; H18 -0.92 3.12 2.20; H19 -1.14 2.32 3.77; N20 1.17 -1.75 1.92; H21 2.10 -1.61 2.33; H22 0.71 -2.53 2.40; H23 -2.78 1.69 1.26; Mo(s) -1.75 -1.84 -0.28; Mo(s) 1.10 1.01 -0.06; Mo(s) -1.86 1.09 -0.23; Mo(s) 1.14 -1.89 -0.22"}}, "run_times": ["a search for a fragment's poses with the learned potential PET-MAD (130 atoms): 820 s on 16 vCPUs (AMD EPYC).", "a search for a step's saddles with the learned potential PET-MAD (131 atoms): 2,538 s on 16 vCPUs (Intel Xeon).", "rev-vdW-DF2 search for a saddle and its ends in our DFT code, with the learned potential PET-MAD choosing the steps, 2 runs (131 atoms): 828 to 5,233 s each on 16 vCPUs (AMD EPYC).", "rev-vdW-DF2 relaxation of a slab in our DFT code (108 atoms): 56 s on 16 vCPUs (AMD EPYC).", "rev-vdW-DF2 single point on a slab in our DFT code, with a search for lower electronic states, 2 runs (108 atoms): 44 to 733 s each on 16 vCPUs (AMD EPYC, Intel Xeon).", "r²SCAN+rVV10 single point on a slab in our DFT code, with a search for lower electronic states, 2 runs (108 to 131 atoms): 206 to 574 s each on 16 vCPUs (AMD EPYC, Intel Xeon).", "optB88-vdW single point on a slab in our DFT code, with a search for lower electronic states, 2 runs (108 to 131 atoms): 107 to 209 s each on 16 vCPUs (Intel Xeon).", "RPBE single point on a slab in our DFT code, with a search for lower electronic states, 2 runs (108 to 131 atoms): 61 to 126 s each on 16 vCPUs (AMD EPYC, Intel Xeon).", "searches for saddles and their ends with a learned potential, and not DFT (131 atoms): 26 s on one shared H100.", "rev-vdW-DF2 single point on a slab in our DFT code, with a search for lower electronic states (131 atoms): 1,484 s on 32 vCPUs (Intel Xeon).", "rev-vdW-DF2 force constants of an adsorbate by finite differences in our DFT code, 4 runs (131 atoms): 1,930 to 2,672 s each on 16 vCPUs (Intel Xeon)."]}